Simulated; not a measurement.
{"formula": "Hg2CdO2(SeO4)", "space_group": "P-1", "property": "spin–orbit splittings at the band edges", "method": {"name": "r²SCAN with spin–orbit coupling", "program": "dft", "known_error": "In our tests on 11 semiconductors with no atom heavier than tellurium, r²SCAN's split-off energies were typically 5% under the measured ones (in Carrier and Wei, arXiv:cond-mat/0403409), while its gaps are usually too narrow, and its spin splittings have had only one test against measurement (Sakano et al., arXiv:1205.3005)."}, "notes": ["The bands, and so the gap, were made self-consistent with spin–orbit coupling, with no atom moved.", "The crystal has an inversion, which with time reversal keeps every level twofold, so no band's spins are split.", "Coordinates of k are in the reciprocal axes of the conventional cell.", "The remaining notes are on the crystal's structure and ground state.", "The gap of an oxide of Zn, Cd, In or tetravalent Sn in r²SCAN is often half the real one."], "values": {"r²SCAN_gap_without_the_coupling_eV": 1.56, "r²SCAN_gap_with_the_coupling_eV": 1.57, "valence_top_at": "zone-boundary point k = (0, 0, 0.5)", "conduction_bottom_at": "Γ", "valence_spin_splitting_meV": 0, "valence_spin_splitting_coefficient_α_eV_Å": 0, "conduction_spin_splitting_meV": 0, "conduction_spin_splitting_coefficient_α_eV_Å": 0}, "structure": {"cell": {"a": 6.917, "b": 7.197, "c": 7.535, "alpha": 74.8, "beta": 68.01, "gamma": 64.23}, "sites": [["Hg", "2i", 0.1555, 0.3569, 0.2951], ["Hg", "2i", 0.3421, 0.6407, 0.7048], ["Cd", "2i", 0.3336, 0.1364, 0.7119], ["Se", "2i", 0.2026, 0.8683, 0.185], ["O", "2i", 0.0595, 0.0735, 0.6707], ["O", "2i", 0.1505, 0.4784, 0.7403], ["O", "2i", 0.2249, 0.081, 0.0437], ["O", "2i", 0.2746, 0.6776, 0.0651], ["O", "2i", 0.3644, 0.793, 0.3261], ["O", "2i", 0.4493, 0.1989, 0.3628]], "relaxed_in": "r²SCAN", "starting_structure": "a measured one from the Crystallography Open Database"}, "ground_state": {"method": "r²SCAN", "program": "dft", "energy_above_hull_meV_per_atom": 0, "magnetic_order": "none"}, "notes_on_the_results": {"notes": ["Without the coupling, neither edge is a threefold level that lies clear of the other bands, so no split-off energy is given."]}, "run_times": {"this_property": ["r²SCAN+SOC single point with band energies (20 atoms, 36 k-points, with a search for the band edges over many further k-points): 32 s on 16 vCPUs (AMD EPYC)."]}}